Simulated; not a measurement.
{"formula": "Ba2Ni2Rh", "space_group": "R-3m", "property": "relaxed structure and formation energy", "method": {"name": "r²SCAN+rVV10", "program": "dft", "known_error": "On layered crystals in our tests, it missed measured formation enthalpies by 0.08 eV per atom and volumes by 1.9% on average. Its competing phases and elements may have used any of our builds. Put on one zero, their energies agreed within 0.13 meV per atom in nine of ten, but about one magnetic run in fifty ended in another state."}, "notes": ["A learned potential took the relaxation's first steps, and DFT finished it. No distortion of lower symmetry was looked for, except any that an order of spins or orbitals brings, so the crystal may be unstable against one.", "The hull is built from a list of measured and predicted phases of these elements, in the same method. Most of those were relaxed by a learned potential and then loosely by DFT, which in a few left the potential's cell as it was.", "In our tests the cohesive energies of 22 transition metals missed by 0.4 eV per atom on average, and a compound carries its elements' errors in proportion.", "The states at the Fermi level are averaged over about 0.1 eV.", "The formation energy is relative to bcc Ba, ferromagnetic fcc Ni and fcc Rh.", "Our list of phases has no other structure of this formula, so none was compared."], "caution": "Some of these results are doubtful; see the notes after them.", "values": {"formation_energy_eV_per_atom": -0.098, "energy_above_hull_meV_per_atom": 18, "cohesive_energy_eV_per_atom": 4.12, "band_gap_eV": 0.0, "states_at_fermi_level_per_eV_per_atom": 0.51, "unenhanced_sommerfeld_coefficient_mJ_per_K2_per_mol_of_atoms": 1.19, "density_g_per_cm3": 5.83, "volume_Å3_per_atom": 28.21, "magnetic_order": "ferromagnetic", "kind_of_order_is_decided_in_this_method": false, "net_moment_μB_per_formula_unit": 0.77, "dimensions_of_bonding": 2, "is_polar": false, "nearest_neighbours_Å": {"Ni–Rh": 2.47, "Ba–Ni": 2.76}, "neighbours": {"Ba": "4 Ni (1 at 2.76 and 3 at 3.25 Å)", "Ni": "3 Rh at 2.47 Å, 3 Ni at 2.53 Å and 4 Ba (1 at 2.76 and 3 at 3.25 Å)", "Rh": "6 Ni at 2.47 Å"}, "shortest_distances_of_other_pairs_Å": {"Ba–Rh": 3.46}, "lowest_mixture_of_other_formulas": [{"formula": "Ba2NiRh", "space_group": "R3m", "share_of_atoms": 0.8, "formation_energy_eV_per_atom": -0.144, "structure_is_from": "OQMD"}, {"formula": "Ni", "share_of_atoms": 0.2}], "energy_above_that_mixture_meV_per_atom": 18}, "structure": {"cell": {"a": 4.243, "c": 27.148}, "sites": [["Ba", "6c", 0, 0, 0.4233], ["Ni", "6c", 0, 0, 0.3218], ["Rh", "3a", 0, 0, 0]], "relaxed_in": "r²SCAN+rVV10", "before_relaxation": {"source": "a calculated one from the Alexandria database", "space_group": "R-3m", "cell": {"a": 4.305, "c": 28.186}, "sites": [["Ba", "6c", 0, 0, 0.422], ["Ni", "6c", 0, 0, 0.3212], ["Rh", "3a", 0, 0, 0]]}}, "notes_on_the_results": {"notes": ["The strongest bonds, judged by their lengths, form layers, and the shortest contact between those is Ba–Ba at 4.16 Å.", "The relaxed crystal is itself among the listed phases, one from Alexandria.", "The magnetic order is undecided, since no order with opposed spins was tried. DFT often gives a metal weak moments that the real one lacks, so this one's may not be real.", "The Ba–Ba contact of 4.16 Å isn't counted as a bond, but is at most 5% longer than the bonds in Ba metal, so the crystal's bonding may well be three-dimensional after all."]}, "run_times": {"relaxation_and_ground_state": ["The learned potential PET-OMat, first guess at the structure, which DFT may not use (5 atoms): 9 s on 4 vCPUs (AMD EPYC).", "r²SCAN+rVV10 single point, 5 runs (5 atoms): from 6 s (392 k-points, light settings) to 19 s (392 k-points, spin-polarised, light settings) on 4 vCPUs (AMD EPYC), summing to 57 s.", "r²SCAN+rVV10 single point (5 atoms, 722 k-points, spin-polarised): 10 s on 16 vCPUs (AMD EPYC).", "r²SCAN+rVV10 relaxation, 2 runs (5 atoms, 338 k-points, 5 steps): 11 s and 13 s (spin-polarised) on 16 vCPUs (AMD EPYC).", "r²SCAN+rVV10 single point with band energies (5 atoms, 722 k-points, bands at 180 k-points, spin-polarised): 21 s on 16 vCPUs (AMD EPYC).", "Together these used 19 vCPU-minutes."]}}